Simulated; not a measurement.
{"material": "amorphous SiO₂/largely crystalline HfO₂ with an oxide layer of 75% Sn and 25% Sc", "family": "dipole layers between amorphous silica and largely crystalline hafnia", "design": {"dopant": "Sc", "codopant": "Sn", "share": 75}, "added_cations_1e14_per_cm2": {"Sc": 1.81, "Sn": 5.44}, "method": "Learned potentials made this structure. NEP89 quenched the two films, and PET-MAD relaxed them, and then, with every mass set to 25 u, melted the middle of the stack at 5000 K, held it at 3200 K for 4.5 ps, cooled it to 1400 K in 9 ps and then to 100 K, and relaxed it. r²SCAN at 500 eV (PAW, Γ point, dipole correction) then relaxed it for up to 12 steps, towards 0.12 eV/Å. Atoms tagged 0 stayed where the potentials put them, and those tagged 2 moved as one body. The undoped stacks' and crystalline oxides' values were calculated beforehand in the DFT code, with the same PAW files. A threshold shift is the vacuum step of a blank, which is the same stack with a layer of HfO₂, less this stack's.", "check_against_measurements": "This method missed its check: for six elements, differences between mean shifts were 0.32 V off, where 0.25 was allowed and predicting no change gives 0.44. That supports a large change's direction, and not its size. The other quantities are unchecked. Measured with Sc alone, in other stacks: −0.05 V for a whole film of its oxide, with fixed charge taken out (Adachi et al., ECS Transactions 11(4), 157, 2007). No measured shift was compared for Sn.", "limits": "There is no silicon channel, gate metal or fixed charge, and the layer was put at the interface by hand. The potentials have no explicit long-range electrostatics. PET-MAD's energies favour large dipoles more than r²SCAN's do, so it probably exaggerates differences between layers. The slab's free faces can set its gap. The melt's height is fixed by an assumed volume for each oxide, which the added thickness mostly repeats.", "note": "This is one small glass. Its step scatters from glass to glass by 0.6 to 1.2 V, depending on the layer, so only the mean of many is a prediction. A state's shares are as the DFT code divides it among the atoms, and another division would give other shares.", "zero_of_the_shifts": "The blank only adds HfO₂ to HfO₂, which should shift nothing, yet its vacuum step lies 0.26 ± 0.05 V from that of the stack with no layer, for an unknown cause. So the zero of these shifts is unsure by about that much, and those from the blank were mostly more negative than the measured ones. This layer's mean shift is negative from the blank and positive from the stack with no layer, so the calculation doesn't show which way it moves a threshold.", "threshold_shift_of_all_cells_V": {"mean": -0.063, "standard_error": 0.071, "cells": 120, "mean_from_the_stack_with_no_layer": 0.221}, "r2SCAN": {"vacuum_step_hafnia_less_silica_eV": -1.379, "slab_gap_eV": 3.118, "highest_filled_state_shares": {"O": 0.94, "Si": 0.0, "Hf": 0.04, "Sc": 0.01, "Sn": 0.0}, "lowest_empty_state_shares": {"O": 0.58, "Si": 0.03, "Hf": 0.05, "Sc": 0.01, "Sn": 0.33}, "threshold_shift_V": -0.248, "largest_force_left_eV_per_angstrom": 0.117, "dopants": {"Sc": {"effective_coordination_number": 4.9, "oxygen_bond_angstrom": 2.095, "share_of_its_oxygens_on_Si": 0.25, "share_of_its_oxygens_on_Hf": 0.92}, "Sn": {"effective_coordination_number": 5.19, "oxygen_bond_angstrom": 2.041, "share_of_its_oxygens_on_Si": 0.38, "share_of_its_oxygens_on_Hf": 0.58}}, "Si_O_Si_bridges": 41, "oxygens_on_one_Si": 14, "O_O_bonds": 0}, "structure_from_the_learned_potentials": {"cell_angstrom": [10.5, 10.5, 29.0], "elements": "O O O Si O Si Si Si O O O O O O Si O Si Si O O O O O O Si O Si O O Si Si Si O Si O O O Si Si O O O O O O O O Si O O O Si O Si O O O O O O Si O Si O Si O Si O Si O Si O O O O O O O Hf O O O O O O Hf Hf Hf O Hf O Hf O O Hf O O O O O O O O O O Hf O O Hf O O O O Hf O Hf Hf O O O O Hf O Hf O O Hf O O O Hf Hf O O Hf Hf Hf Hf O Hf Hf O O Hf Sc Sn Sn O O O O O Sc O O O O Sn O O O Sn O Sn O O Sn", "tags": "10100011111111100111100011000101010111110011101110101110000000100111000011211211212212221111122212121121122211221111222221211221111121222221222111111111111111111111111", "positions_angstrom": [[2.484, 5.729, 10.357], [4.009, 0.845, 5.686], [10.492, 2.626, 18.688], [4.506, 9.771, 5.801], [3.148, 3.468, 6.154], [2.521, 4.906, 6.75], [3.681, 4.928, 9.656], [9.028, 2.994, 9.214], [7.767, 3.043, 10.242], [8.836, 8.827, 9.801], [6.196, 0.749, 14.456], [3.634, 4.32, 16.978], [10.444, 5.775, 10.96], [7.044, 9.785, 11.713], [7.676, 3.139, 11.898], [4.399, 2.02, 8.047], [7.486, 9.611, 5.993], [4.166, 1.923, 9.672], [6.504, 4.049, 15.947], [3.083, 0.78, 10.159], [8.468, 9.92, 14.252], [7.993, 0.663, 5.852], [10.472, 0.589, 6.236], [8.596, 8.468, 5.579], [5.706, 0.008, 11.112], [7.131, 7.27, 11.002], [9.773, 7.464, 6.134], [3.448, 8.718, 5.09], [9.188, 4.302, 8.264], [2.844, 0.5, 11.765], [3.411, 1.947, 6.749], [8.125, 8.574, 11.25], [0.634, 7.739, 5.245], [4.316, 4.322, 18.431], [2.069, 1.305, 7.407], [4.432, 10.328, 12.217], [1.981, 7.211, 12.286], [7.766, 0.828, 13.896], [10.362, 4.214, 11.455], [7.796, 1.587, 12.462], [2.666, 6.396, 6.042], [0.243, 10.16, 8.632], [9.385, 8.529, 12.265], [3.608, 3.38, 10.133], [1.118, 4.081, 12.412], [9.349, 5.873, 6.062], [5.551, 9.724, 9.731], [1.291, 6.686, 10.902], [0.91, 7.939, 9.957], [8.902, 1.745, 8.13], [5.506, 1.548, 10.57], [9.834, 4.478, 6.775], [5.169, 5.397, 10.109], [3.582, 7.139, 12.679], [10.336, 3.134, 10.205], [1.863, 9.152, 6.93], [10.144, 7.732, 7.711], [6.03, 9.548, 5.22], [9.42, 3.087, 5.97], [0.948, 4.583, 6.924], [9.185, 1.55, 6.53], [3.348, 5.159, 8.108], [5.664, 6.932, 10.334], [7.209, 9.273, 7.556], [2.166, 7.961, 5.816], [6.46, 3.89, 12.591], [10.269, 8.655, 9.054], [9.034, 3.946, 12.337], [1.078, 0.036, 7.292], [4.611, 9.432, 7.399], [5.838, 8.989, 8.354], [5.655, 7.423, 8.742], [4.361, 3.263, 14.497], [4.984, 5.792, 18.6], [1.744, 4.352, 23.857], [0.567, 0.7, 20.174], [8.628, 9.362, 18.704], [4.183, 0.843, 23.907], [9.634, 0.737, 18.599], [5.233, 2.911, 18.562], [1.779, 2.605, 21.901], [4.544, 7.52, 11.385], [1.743, 0.852, 23.854], [6.996, 7.846, 23.858], [0.62, 9.516, 18.146], [5.62, 4.346, 22.384], [0.372, 4.348, 22.382], [8.289, 6.095, 23.482], [8.278, 1.976, 14.993], [7.017, 2.607, 19.764], [0.778, 6.146, 18.146], [6.874, 6.016, 19.552], [7.779, 1.676, 17.864], [4.186, 4.345, 23.908], [5.62, 0.844, 22.385], [9.433, 0.848, 23.91], [6.701, 7.211, 17.62], [1.781, 9.596, 21.9], [8.847, 6.411, 19.164], [9.436, 4.347, 23.907], [0.102, 0.968, 16.604], [3.162, 7.738, 19.478], [9.752, 2.6, 22.092], [2.948, 1.918, 12.482], [8.329, 0.976, 20.16], [8.287, 9.595, 23.483], [9.757, 9.6, 22.094], [4.504, 2.595, 22.094], [7.282, 7.831, 15.812], [3.062, 4.257, 19.538], [7.03, 6.097, 21.899], [9.755, 6.097, 22.088], [6.149, 7.864, 20.195], [6.699, 2.223, 16.268], [0.664, 7.85, 20.23], [9.881, 7.778, 18.194], [8.286, 2.597, 23.485], [4.505, 9.594, 22.092], [7.032, 9.591, 21.901], [6.995, 4.349, 23.855], [1.745, 7.846, 23.851], [2.836, 3.698, 13.211], [1.781, 6.094, 21.895], [1.933, 6.119, 19.799], [3.856, 8.195, 13.872], [4.506, 6.094, 22.092], [0.369, 0.85, 22.384], [5.772, 0.935, 20.23], [0.616, 4.434, 20.216], [6.012, 4.35, 20.402], [2.005, 9.456, 19.729], [1.72, 2.507, 19.731], [9.437, 7.845, 23.904], [3.892, 5.576, 13.166], [0.372, 7.846, 22.379], [5.624, 7.844, 22.385], [3.036, 6.094, 23.48], [3.035, 2.596, 23.483], [4.185, 7.844, 23.908], [9.868, 4.529, 18.318], [3.037, 9.593, 23.482], [7.029, 2.595, 21.902], [6.992, 0.845, 23.855], [7.042, 9.771, 19.848], [5.817, 4.819, 14.207], [3.327, 2.576, 16.052], [1.619, 10.124, 16.38], [2.574, 1.922, 17.862], [0.883, 8.988, 14.976], [8.004, 4.158, 18.939], [4.898, 1.329, 16.624], [1.632, 10.055, 12.16], [4.851, 7.989, 18.003], [6.757, 6.545, 14.549], [9.844, 3.948, 16.44], [5.613, 9.768, 18.453], [9.186, 7.666, 16.417], [10.48, 9.796, 13.409], [2.995, 0.518, 15.135], [3.106, 9.693, 17.76], [3.056, 0.753, 20.044], [10.319, 2.453, 15.236], [10.497, 1.282, 13.657], [4.607, 9.92, 14.512], [1.74, 3.185, 14.945], [5.492, 8.872, 15.957], [4.348, 0.852, 18.518]]}, "structure_after_r2SCAN": {"cell_angstrom": [10.5, 10.5, 29.0], "elements": "O O O Si O Si Si Si O O O O O O Si O Si Si O O O O O O Si O Si O O Si Si Si O Si O O O Si Si O O O O O O O O Si O O O Si O Si O O O O O O Si O Si O Si O Si O Si O Si O O O O O O O Hf O O O O O O Hf Hf Hf O Hf O Hf O O Hf O O O O O O O O O O Hf O O Hf O O O O Hf O Hf Hf O O O O Hf O Hf O O Hf O O O Hf Hf O O Hf Hf Hf Hf O Hf Hf O O Hf Sc Sn Sn O O O O O Sc O O O O Sn O O O Sn O Sn O O Sn", "tags": "10100011111111100111100011000101010111110011101110101110000000100111000011211211212212221111122212121121122211221111222221211221111121222221222111111111111111111111111", "positions_angstrom": [[2.484, 5.691, 10.371], [4.009, 0.845, 5.686], [10.632, 2.686, 18.431], [4.506, 9.771, 5.801], [3.148, 3.468, 6.154], [2.521, 4.906, 6.75], [3.688, 4.922, 9.65], [9.048, 2.992, 9.196], [7.775, 3.088, 10.189], [8.847, 8.815, 9.793], [6.282, 0.768, 14.28], [3.768, 4.356, 16.714], [10.446, 5.757, 10.947], [7.077, 9.751, 11.715], [7.705, 3.134, 11.834], [4.399, 2.02, 8.047], [7.486, 9.611, 5.993], [4.195, 1.915, 9.665], [6.615, 4.112, 15.744], [3.137, 0.736, 10.084], [8.505, 9.88, 14.2], [7.993, 0.663, 5.852], [10.472, 0.589, 6.236], [8.596, 8.468, 5.579], [5.772, 0.023, 11.092], [7.132, 7.243, 10.985], [9.773, 7.464, 6.134], [3.448, 8.718, 5.09], [9.188, 4.302, 8.264], [2.877, 0.443, 11.68], [3.411, 1.947, 6.749], [8.139, 8.53, 11.231], [0.634, 7.739, 5.245], [4.486, 4.373, 18.151], [2.069, 1.305, 7.407], [4.481, 10.323, 12.163], [1.979, 7.207, 12.264], [7.856, 0.808, 13.759], [10.381, 4.194, 11.438], [7.838, 1.561, 12.316], [2.666, 6.396, 6.042], [0.243, 10.16, 8.632], [9.404, 8.45, 12.24], [3.624, 3.373, 10.16], [1.136, 4.065, 12.394], [9.349, 5.873, 6.062], [5.611, 9.742, 9.719], [1.29, 6.671, 10.89], [0.924, 7.919, 9.933], [8.902, 1.745, 8.13], [5.545, 1.56, 10.554], [9.834, 4.478, 6.775], [5.17, 5.392, 10.104], [3.59, 7.168, 12.629], [10.353, 3.117, 10.188], [1.863, 9.152, 6.93], [10.144, 7.732, 7.711], [6.03, 9.548, 5.22], [9.42, 3.087, 5.97], [0.948, 4.583, 6.924], [9.185, 1.55, 6.53], [3.348, 5.159, 8.108], [5.663, 6.929, 10.318], [7.209, 9.273, 7.556], [2.166, 7.961, 5.816], [6.48, 3.899, 12.48], [10.28, 8.65, 9.046], [9.063, 3.908, 12.332], [1.078, 0.036, 7.292], [4.611, 9.432, 7.399], [5.838, 8.989, 8.354], [5.655, 7.423, 8.742], [4.452, 3.272, 14.265], [5.156, 5.84, 18.292], [1.931, 4.406, 23.573], [0.74, 0.752, 19.893], [8.79, 9.405, 18.41], [4.37, 0.897, 23.623], [9.786, 0.789, 18.342], [5.414, 2.967, 18.26], [1.966, 2.659, 21.617], [4.528, 7.557, 11.319], [1.93, 0.906, 23.57], [7.183, 7.9, 23.574], [0.775, 9.563, 17.902], [5.808, 4.4, 22.1], [0.559, 4.403, 22.098], [8.476, 6.149, 23.198], [8.377, 1.988, 14.81], [7.191, 2.667, 19.488], [0.948, 6.19, 17.865], [7.052, 6.073, 19.253], [7.906, 1.71, 17.618], [4.373, 4.399, 23.624], [5.807, 0.898, 22.101], [9.62, 0.902, 23.626], [6.889, 7.291, 17.364], [1.968, 9.651, 21.616], [9.028, 6.458, 18.901], [9.623, 4.401, 23.624], [0.231, 1.021, 16.344], [3.335, 7.78, 19.193], [9.939, 2.654, 21.808], [2.939, 1.867, 12.37], [8.501, 1.024, 19.897], [8.474, 9.649, 23.199], [9.944, 9.654, 21.81], [4.691, 2.649, 21.81], [7.473, 7.914, 15.531], [3.246, 4.301, 19.269], [7.218, 6.152, 21.615], [9.942, 6.151, 21.804], [6.325, 7.912, 19.922], [6.793, 2.282, 16.056], [0.848, 7.894, 19.953], [10.051, 7.815, 17.907], [8.473, 2.651, 23.201], [4.692, 9.648, 21.808], [7.219, 9.645, 21.617], [7.182, 4.403, 23.571], [1.932, 7.9, 23.567], [2.95, 3.696, 12.97], [1.968, 6.148, 21.612], [2.108, 6.174, 19.514], [3.872, 8.222, 13.813], [4.693, 6.149, 21.808], [0.556, 0.904, 22.1], [5.944, 1.0, 19.948], [0.793, 4.493, 19.931], [6.177, 4.404, 20.109], [2.181, 9.501, 19.467], [1.871, 2.568, 19.459], [9.624, 7.899, 23.62], [3.946, 5.614, 13.067], [0.559, 7.9, 22.096], [5.811, 7.898, 22.101], [3.223, 6.148, 23.196], [3.222, 2.65, 23.199], [4.372, 7.898, 23.624], [10.025, 4.584, 18.025], [3.224, 9.647, 23.198], [7.216, 2.649, 21.618], [7.179, 0.9, 23.571], [7.215, 9.811, 19.561], [5.875, 4.905, 14.062], [3.431, 2.605, 15.825], [1.751, 10.18, 16.17], [2.695, 1.957, 17.627], [0.978, 8.979, 14.851], [8.157, 4.219, 18.63], [5.001, 1.353, 16.383], [1.684, 9.972, 12.048], [5.031, 8.025, 17.719], [6.861, 6.632, 14.302], [9.965, 3.995, 16.154], [5.765, 9.817, 18.206], [9.348, 7.609, 16.149], [10.55, 9.738, 13.293], [3.09, 0.544, 14.913], [3.257, 9.746, 17.509], [3.232, 0.801, 19.804], [10.424, 2.486, 14.959], [10.474, 1.226, 13.426], [4.7, 9.946, 14.363], [1.848, 3.167, 14.721], [5.638, 8.896, 15.75], [4.508, 0.895, 18.28]]}, "run_times": ["melt and quench of 2 cells with the learned potential PET-MAD, 64 runs (167 atoms): 2,119 to 5,516 s each on 4 vCPUs (AMD EPYC, Intel Xeon).", "r²SCAN relaxation, 127 runs (167 atoms): 116 to 1,240 s each on 16 vCPUs (AMD EPYC, Intel Xeon).", "HSE06 single point, 4 runs (167 atoms): 439 to 842 s each on 16 vCPUs (AMD EPYC, Intel Xeon)."]}